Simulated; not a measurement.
{"material": "amorphous Sb₃₄As₂₀Se₄₆", "nominal_atomic_percent": {"As": 20.0, "Sb": 34.0, "Se": 46.0}, "how_its_cells_were_made": "A learned potential (a NEP) cooled 6 melts of about 100 atoms (starting temperature 1200 K) at 0.7 K/ps, under 0.3 GPa, and another, PET-MAD, annealed them. VASP, in r²SCAN+rVV10 without spin, then relaxed each glass's atoms and volume at 0 K. The melts were cooled under a load, which was chosen to bring six trial glasses near their measured densities. So fast a quench leaves more disorder than a real glass has, and the composition may really crystallise or unmix.", "cell": "Number 4 of 6. One cell's values scatter about the glass's.", "atoms_in_the_cell": {"As": 20, "Sb": 34, "Se": 46}, "structure": {"method": "A learned potential's quench, last relaxed in r²SCAN+rVV10 by our DFT code.", "cubic_cell_side_angstrom": 14.381, "positions_angstrom": {"As": [[4.95, 8.37, 10.83], [0.1, 9.24, 6.51], [3.23, 2.7, 11.19], [12.12, 12.56, 2.63], [0.66, 3.34, 2.21], [11.65, 10.25, 7.89], [8.05, 4.03, 5.74], [10.67, 8.2, 6.94], [12.24, 8.73, 3.4], [10.23, 9.25, 4.7], [6.22, 5.36, 11.51], [2.84, 11.41, 11.36], [14.15, 10.02, 4.19], [6.31, 7.51, 12.75], [3.32, 4.79, 0.41], [12.96, 7.33, 6.6], [12.99, 12.08, 4.9], [10.84, 11.36, 5.85], [4.61, 6.1, 9.82], [3.99, 2.79, 13.55]], "Sb": [[1.67, 4.08, 5.73], [9.02, 2.65, 2.45], [7.05, 6.18, 2.5], [12.86, 5.65, 8.74], [2.27, 7.89, 5.75], [9.13, 3.08, 10.96], [6.34, 0.01, 9.6], [1.2, 11.78, 14.34], [9.79, 10.91, 9.7], [11.2, 2.29, 7.76], [4.61, 1.22, 6.3], [12.91, 5.38, 0.98], [1.74, 10.7, 8.96], [0.38, 1.57, 0.17], [3.3, 2.96, 2.45], [8.27, 6.2, 9.93], [5.29, 11.39, 6.4], [0.44, 0.37, 7.89], [11.99, 9.72, 0.68], [11.96, 0.92, 2.56], [13.7, 12.31, 10.97], [3.53, 13.06, 3.08], [6.15, 9.72, 2.79], [9.44, 4.77, 13.38], [2.83, 8.9, 12.36], [5.98, 7.02, 6.55], [0.96, 5.51, 13.62], [9.24, 13.13, 0.46], [6.65, 1.26, 13.36], [8.6, 13.67, 6.34], [12.81, 6.18, 4.15], [13.16, 8.04, 11.85], [11.19, 13.45, 10.17], [5.56, 12.09, 13.53]], "Se": [[13.72, 2.72, 7.51], [8.07, 6.41, 5.01], [4.21, 13.79, 8.18], [2.7, 5.07, 10.89], [12.17, 13.74, 7.81], [2.65, 0.49, 4.72], [7.83, 11.95, 8.2], [2.63, 2.45, 7.66], [6.37, 13.39, 4.9], [7.3, 8.15, 8.49], [0.6, 0.25, 10.43], [7.33, 3.58, 0.03], [4.76, 7.61, 3.03], [3.25, 11.1, 4.73], [10.86, 4.87, 7.3], [4.28, 10.01, 0.05], [11.73, 3.61, 13.83], [7.0, 9.62, 5.31], [11.61, 2.73, 10.34], [11.37, 7.3, 10.09], [0.47, 3.22, 12.52], [3.63, 9.28, 7.94], [9.73, 12.21, 2.88], [1.93, 5.98, 7.47], [9.77, 5.12, 2.5], [0.79, 8.5, 10.03], [6.41, 4.49, 7.42], [5.22, 11.55, 10.98], [13.98, 1.89, 3.84], [5.62, 2.5, 10.5], [1.01, 12.95, 2.28], [0.16, 9.38, 0.46], [2.86, 0.77, 14.27], [8.94, 0.77, 12.21], [10.42, 1.54, 4.52], [11.86, 10.21, 12.15], [0.92, 6.47, 3.68], [8.54, 7.96, 11.88], [6.86, 2.96, 3.91], [13.5, 13.08, 13.45], [3.94, 4.42, 4.52], [8.0, 11.17, 13.59], [7.18, 14.36, 1.34], [11.39, 7.31, 14.25], [8.16, 8.38, 1.75], [7.81, 1.33, 7.86]]}}, "density": {"method": "The volume that VASP's r²SCAN+rVV10 gave after the learned potential's quench.", "known_error": "It was about 4% under the measured density in 32 chalcogenide glasses and films.", "g_per_cm3": 5.18}, "thermal_conductivity": {"method": "Calculated by the harmonic theory of Allen and Feldman, in r²SCAN+rVV10 without spin, by our plane-wave PAW DFT code. That relaxed the cell's atoms again at its volume, to 0.003 eV/Å, and found its force constants by perturbation theory, at 300 eV and Γ. They were interpolated to 4×4×4 wavevectors, with the long-ranged forces of the Born charges. A mode's diffusivity sums its couplings to the others by the heat flux, and we gave that sum's delta function a Gaussian's standard deviation of 0.35 meV, which is four spacings of the lower half of the modes. The modes have Bose–Einstein statistics, and the structure is frozen at every temperature. Anharmonicity, the long free paths of sound waves, any electrons' heat and a film's interfaces are left out.", "known_error": "It usually reads low, and it failed its check on changes. For about 35 chalcogenide glasses and films at room temperature, it gave a median of about 0.75 of the measured value, and 0.6 to 1.15 for eight in ten. Most bulk selenides read about 0.7, as did Ge₂Sb₂Te₅, the best-measured film, while one laboratory's films and two Te-rich glasses mostly read high. It followed the changes among bulk Ge–Ga–Se glasses, but among like tellurides it did worse than assuming none. Other temperatures are unchecked, and many such glasses soften or crystallise below 600 K.", "at_300_k_w_per_m_k": 0.164, "along_x_y_and_z_at_300_k_w_per_m_k": [0.157, 0.168, 0.168], "by_temperature_w_per_m_k": {"100 K": 0.148, "150 K": 0.158, "200 K": 0.161, "250 K": 0.163, "300 K": 0.164, "400 K": 0.165, "500 K": 0.166, "600 K": 0.166}}, "dielectric_response": {"method": "Perturbation theory in r²SCAN+rVV10 by our DFT code, on one shifted k-point, with the ions' part from the harmonic modes at Γ. One soft mode can dominate that part in a cell.", "known_error": "These weren't checked against measurements, and defect levels in a quenched cell's gap can inflate them. In 99 chalcogenide cells the electronic constant was a median 6% above that of a method in VASP, and the static one 9%. In this cell, the program warned that the k-points may be too few for this response.", "electronic_dielectric_constant": 12.0, "static_dielectric_constant": 28.1, "mean_born_charges_e": {"As": 0.2, "Sb": 2.74, "Se": -2.11}}, "run_times": ["r²SCAN+rVV10 relaxation, perturbation theory with a field and Allen–Feldman sums in our DFT code (100 atoms): 1,085 s on 16 vCPUs (AMD EPYC)."]}